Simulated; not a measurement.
{"formula": "Sc10Ge3Te3", "space_group": "P-62m", "property": "electric field gradients and quadrupole couplings", "method": {"name": "r²SCAN", "program": "dft", "known_error": "In our tests on 74 crystals, none a known magnet or with a U, 83 quadrupole couplings lay typically 10% from the measured ones, but small ones can be far off, and in four salts with nearly degenerate d orbitals Fe's Mössbauer splittings were mostly 1.6 to 3 times too large."}, "notes": ["The gradients are for atoms at rest. Vzz is the tensor's principal value of largest size. A coupling is the size of eQVzz/h, for the isotope's tabulated quadrupole moment Q (Stone, IAEA, INDC(NDS)-0833, 2021). A site's number counts its element's sites in the structure's order.", "Spin–orbit coupling is left out, which can move the gradients at and beside Te. In our tests it moved some heavy elements' by next to nothing, and Bi's in Bi₂Se₃ by over half.", "The gradients are those of the magnetic state, whose order, uneven filling of the orbitals or slight distortion can give a site a gradient or an asymmetry that the structure's symmetry forbids. Where it makes a site's atoms differ, the largest is given. An NQR line leaves out the hyperfine field of that order, which would split it.", "The remaining notes are on the crystal's structure and ground state.", "r²SCAN can give a metal moments that are too large, or that the real one lacks, and can choose the wrong order."], "caution": "Some of these results are doubtful; see the notes after them.", "values": {"sites": {"Sc1": {"Vzz_1e21_V_per_m2": -3.78, "asymmetry": 0.82, "Vzz_axis": "at right angles to c (towards a neighbouring Ge)", "isotope": "45Sc", "quadrupole_coupling_size_MHz": 20.1, "highest_NQR_line_MHz": 4.0}, "Sc2": {"Vzz_1e21_V_per_m2": -0.9, "asymmetry": 0.07, "Vzz_axis": "at right angles to c (towards a neighbouring Te)", "isotope": "45Sc", "quadrupole_coupling_size_MHz": 4.81, "highest_NQR_line_MHz": 1.03}, "Sc3": {"Vzz_1e21_V_per_m2": 0.51, "asymmetry": 0.0, "Vzz_axis": "along c (towards a neighbouring Sc)", "isotope": "45Sc", "quadrupole_coupling_size_MHz": 2.74, "highest_NQR_line_MHz": 0.587}, "Ge": {"Vzz_1e21_V_per_m2": 5.79, "asymmetry": 0.43, "isotope": "73Ge", "quadrupole_coupling_size_MHz": 27.4, "highest_NQR_line_MHz": 4.5}, "Te": {"Vzz_1e21_V_per_m2": 4.22, "asymmetry": 0.47}}}, "structure": {"cell": {"a": 8.237, "c": 5.81}, "sites": [["Sc", "3f", 0.2465, 0, 0], ["Sc", "3g", 0.7531, 0, 0.5], ["Sc", "4h", "1/3", "2/3", 0.2415], ["Ge", "3f", 0.6169, 0, 0], ["Te", "3g", 0.3897, 0, 0.5]], "relaxed_in": "r²SCAN", "starting_structure": "a calculated one from the Alexandria database"}, "ground_state": {"method": "r²SCAN", "program": "dft", "energy_above_hull_meV_per_atom": 56, "magnetic_order": "ferromagnetic"}, "notes_on_the_results": {"notes": ["At Sc3, a coarser mesh of k-points changes the gradient by 13%.", "At Ge and Te, a coarser mesh of k-points may change the gradient by up to a quarter, or by 0.04 × 10²¹ V/m² where it is small.", "Where the asymmetry is near 1, Vzz's sign and axis say little."]}, "run_times": {"this_property": ["r²SCAN single point with electric field gradients, 2 runs (16 atoms, spin-polarised): 57 s (324 k-points) and 92 s (704 k-points) on 16 vCPUs (AMD EPYC)."]}}